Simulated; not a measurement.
{"formula": "C7H20ClO2PSi2", "space_group": "P-1", "property": "electric field gradients and quadrupole couplings", "method": {"name": "r²SCAN+rVV10", "program": "dft", "known_error": "In our tests on 74 crystals, 83 quadrupole couplings of various elements lay typically 10% from the measured ones, and within 25% four times in five, though small ones can be far off."}, "notes": ["The gradients are for atoms at rest. Vzz is the tensor's principal value of largest size. A coupling is the size of eQVzz/h, for the isotope's tabulated quadrupole moment Q (Stone, IAEA, INDC(NDS)-0833, 2021). A site's number counts its element's sites in the structure's order.", "Our tests had no ²H. Where water or a CH₃, NH₃ or NH₄ group turns, a measured coupling is an average, and can be far smaller.", "The remaining notes are on the crystal's structure and ground state.", "In a crystal of molecules, the gap in r²SCAN+rVV10 was typically 35 to 45% narrower than by G₀W₀ in our tests."], "caution": "Some of these results are doubtful; see the notes after them.", "structure": {"cell": {"a": 6.546, "b": 8.668, "c": 12.371, "alpha": 76.33, "beta": 75.98, "gamma": 73.67}, "sites": [["H", "2i", -0.0186, 0.0858, 0.3595], ["H", "2i", 0.019, 0.1326, 0.8209], ["H", "2i", 0.0301, 0.7244, 1.0007], ["H", "2i", 0.0685, 0.2237, 0.676], ["H", "2i", 0.1187, 0.0746, 0.0385], ["H", "2i", 0.1337, 0.6705, 0.2261], ["H", "2i", 0.1305, 0.5055, 0.7238], ["H", "2i", 0.1524, 0.8603, 0.8916], ["H", "2i", 0.204, 0.4935, 0.8543], ["H", "2i", 0.2934, 0.44, 0.0371], ["H", "2i", 0.2574, 0.7267, 0.4787], ["H", "2i", 0.2938, 0.6312, 0.7343], ["H", "2i", 0.3864, 0.3887, 0.1664], ["H", "2i", 0.3892, 0.058, 0.8348], ["H", "2i", 0.3765, 0.9547, 0.6003], ["H", "2i", 0.4399, 0.9388, 0.075], ["H", "2i", 0.4637, 0.2462, 0.0743], ["H", "2i", 0.445, 0.6117, 0.3811], ["H", "2i", 0.4132, 0.2459, 0.8559], ["H", "2i", 0.5142, 0.7702, 0.4199], ["Si", "2i", 0.084, 0.2588, 0.1769], ["Si", "2i", 0.2697, 0.8733, 0.2779], ["C", "2i", 0.0001, 0.8232, 0.9284], ["C", "2i", 0.0576, 0.791, 0.2488], ["C", "2i", 0.1404, 0.093, 0.306], ["C", "2i", 0.1569, 0.5772, 0.7784], ["C", "2i", 0.3296, 0.3406, 0.1081], ["C", "2i", 0.3808, 0.7344, 0.4016], ["C", "2i", 0.4974, 0.8786, 0.1536], ["P", "2i", 0.2798, 0.1303, 0.398], ["O", "2i", 0.2367, 0.0407, 0.5168], ["O", "2i", 0.4757, 0.8974, 0.6585], ["Cl", "2i", 0.1873, 0.3741, 0.4082]], "relaxed_in": "r²SCAN+rVV10", "starting_structure": "a measured one from the Crystallography Open Database"}, "values": {"sites": {"H1": {"Vzz_1e21_V_per_m2": 2.64, "asymmetry": 0.05, "isotope": "2H", "quadrupole_coupling_size_MHz": 0.182, "highest_NQR_line_MHz": 0.139}, "H2": {"Vzz_1e21_V_per_m2": 2.91, "asymmetry": 0.03, "isotope": "2H", "quadrupole_coupling_size_MHz": 0.201, "highest_NQR_line_MHz": 0.152}, "H3": {"Vzz_1e21_V_per_m2": 2.84, "asymmetry": 0.02, "isotope": "2H", "quadrupole_coupling_size_MHz": 0.196, "highest_NQR_line_MHz": 0.148}, "H4": {"Vzz_1e21_V_per_m2": 2.84, "asymmetry": 0.03, "isotope": "2H", "quadrupole_coupling_size_MHz": 0.196, "highest_NQR_line_MHz": 0.149}, "H5": {"Vzz_1e21_V_per_m2": 2.9, "asymmetry": 0.03, "isotope": "2H", "quadrupole_coupling_size_MHz": 0.201, "highest_NQR_line_MHz": 0.152}, "H6": {"Vzz_1e21_V_per_m2": 2.85, "asymmetry": 0.02, "isotope": "2H", "quadrupole_coupling_size_MHz": 0.197, "highest_NQR_line_MHz": 0.149}, "H7": {"Vzz_1e21_V_per_m2": 2.89, "asymmetry": 0.03, "isotope": "2H", "quadrupole_coupling_size_MHz": 0.199, "highest_NQR_line_MHz": 0.151}, "H8": {"Vzz_1e21_V_per_m2": 2.85, "asymmetry": 0.03, "isotope": "2H", "quadrupole_coupling_size_MHz": 0.197, "highest_NQR_line_MHz": 0.149}, "H9": {"Vzz_1e21_V_per_m2": 2.88, "asymmetry": 0.02, "isotope": "2H", "quadrupole_coupling_size_MHz": 0.199, "highest_NQR_line_MHz": 0.15}, "H10": {"Vzz_1e21_V_per_m2": 2.87, "asymmetry": 0.03, "isotope": "2H", "quadrupole_coupling_size_MHz": 0.198, "highest_NQR_line_MHz": 0.15}, "H11": {"Vzz_1e21_V_per_m2": 2.88, "asymmetry": 0.03, "isotope": "2H", "quadrupole_coupling_size_MHz": 0.199, "highest_NQR_line_MHz": 0.151}, "H12": {"Vzz_1e21_V_per_m2": 2.81, "asymmetry": 0.03, "isotope": "2H", "quadrupole_coupling_size_MHz": 0.194, "highest_NQR_line_MHz": 0.147}, "H13": {"Vzz_1e21_V_per_m2": 2.86, "asymmetry": 0.03, "isotope": "2H", "quadrupole_coupling_size_MHz": 0.198, "highest_NQR_line_MHz": 0.15}, "H14": {"Vzz_1e21_V_per_m2": 2.88, "asymmetry": 0.03, "isotope": "2H", "quadrupole_coupling_size_MHz": 0.199, "highest_NQR_line_MHz": 0.151}, "H15": {"Vzz_1e21_V_per_m2": 1.99, "asymmetry": 0.17, "isotope": "2H", "quadrupole_coupling_size_MHz": 0.137, "highest_NQR_line_MHz": 0.109}, "H16": {"Vzz_1e21_V_per_m2": 2.91, "asymmetry": 0.02, "isotope": "2H", "quadrupole_coupling_size_MHz": 0.201, "highest_NQR_line_MHz": 0.152}, "H17": {"Vzz_1e21_V_per_m2": 2.88, "asymmetry": 0.02, "isotope": "2H", "quadrupole_coupling_size_MHz": 0.199, "highest_NQR_line_MHz": 0.15}, "H18": {"Vzz_1e21_V_per_m2": 2.83, "asymmetry": 0.02, "isotope": "2H", "quadrupole_coupling_size_MHz": 0.196, "highest_NQR_line_MHz": 0.148}, "H19": {"Vzz_1e21_V_per_m2": 2.88, "asymmetry": 0.02, "isotope": "2H", "quadrupole_coupling_size_MHz": 0.199, "highest_NQR_line_MHz": 0.151}, "H20": {"Vzz_1e21_V_per_m2": 2.88, "asymmetry": 0.03, "isotope": "2H", "quadrupole_coupling_size_MHz": 0.199, "highest_NQR_line_MHz": 0.151}, "Si1": {"Vzz_1e21_V_per_m2": 2.64, "asymmetry": 0.27}, "Si2": {"Vzz_1e21_V_per_m2": 3.47, "asymmetry": 0.09}, "C1": {"Vzz_1e21_V_per_m2": -1.04, "asymmetry": 0.14}, "C2": {"Vzz_1e21_V_per_m2": -0.9, "asymmetry": 0.27}, "C3": {"Vzz_1e21_V_per_m2": 1.44, "asymmetry": 0.41}, "C4": {"Vzz_1e21_V_per_m2": -0.95, "asymmetry": 0.48}, "C5": {"Vzz_1e21_V_per_m2": -0.97, "asymmetry": 0.2}, "C6": {"Vzz_1e21_V_per_m2": -0.88, "asymmetry": 0.04}, "C7": {"Vzz_1e21_V_per_m2": -1.09, "asymmetry": 0.05}, "P": {"Vzz_1e21_V_per_m2": -7.14, "asymmetry": 0.96}, "O1": {"Vzz_1e21_V_per_m2": 8.77, "asymmetry": 0.19, "isotope": "17O", "quadrupole_coupling_size_MHz": 5.43, "highest_NQR_line_MHz": 1.62}, "O2": {"Vzz_1e21_V_per_m2": 10.8, "asymmetry": 0.74, "isotope": "17O", "quadrupole_coupling_size_MHz": 6.67, "highest_NQR_line_MHz": 1.84}, "Cl": {"Vzz_1e21_V_per_m2": 24.6, "asymmetry": 0.02, "Vzz_axis": "towards a neighbouring P", "isotope": "35Cl", "quadrupole_coupling_size_MHz": 48.7, "highest_NQR_line_MHz": 24.3}}}, "ground_state": {"method": "r²SCAN+rVV10", "program": "dft", "energy_above_hull_meV_per_atom": 116, "magnetic_order": "none"}, "notes_on_the_results": {"notes": ["By Löwdin's projections, Cl's p orbital along the axis of Vzz holds 1.48 electrons, and the two across it 1.93 each on average. These counts move charge from anions to cations, so they compare only between sites with like neighbours, and to about 0.03 electron. In our tests such counts followed large changes of a gradient, but not always those of about 10%.", "Where the asymmetry is near 1, Vzz's sign and axis say little.", "The remaining notes are on the crystal's structure and ground state.", "Its volume ends 6% smaller than in the measured structure from which it began. The calculation leaves out thermal and zero-point expansion."]}, "run_times": {"this_property": ["r²SCAN+rVV10 single point with electric field gradients (66 atoms, 72 k-points): 27 s on 16 vCPUs (AMD EPYC).", "r²SCAN+rVV10 single point (66 atoms, 72 k-points): 36 s on 16 vCPUs (AMD EPYC).", "Together these used 17 vCPU-minutes."]}}